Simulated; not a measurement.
{"formula": "Dy3CuGeSe7", "space_group": "P6_3", "property": "point defect", "of": {"defect": "Se vacancy", "site": ["Se", "6c", 0.0931, 0.5719, 0.746]}, "method": {"name": "DD-RSH-CAM supercell at one k-point, with the atoms held where r²SCAN left them after a search in PBEsol, and corrected for its size", "program": "VASP 6.6.1, with our DFT code for the band gap and the permittivities, and pydefect 0.10.1 for the correction", "known_error": "Seven anion vacancies' levels were 0.2 eV from measured ones on average."}, "notes": ["Only the nearest neighbours are listed, so longer bonds may be left out.", "The remaining notes are on the crystal's structure and ground state.", "Dy is calculated as trivalent, with its 4f electrons held in the core, so their moment and levels are left out. Its PAW file is pslibrary's, regenerated with an added f projector that was set by agreement with VASP.", "r²SCAN puts Cu's and Ag's filled d levels too high, so such a compound's gap is typically 0.6 to 1.1 eV too narrow, and can close."], "caution": "Some of these results are doubtful; see the notes after them.", "values": {"host_band_gap_eV": 2.28, "stable_charges": [2, 0], "further_charges_may_be_stable": true, "transition_levels": [{"charges": "+2/0", "above_valence_band_eV": 0.87, "below_conduction_band_eV": 1.41}]}, "structure": {"cell": {"a": 10.234, "c": 6.168}, "sites": [["Dy", "6c", 0.1411, 0.3574, 0], ["Cu", "2a", 0, 0, 0.4271], ["Ge", "2b", "1/3", "2/3", 0.5832], ["Se", "2b", "1/3", "2/3", 0.2031], ["Se", "6c", 0.0931, 0.5719, 0.746], ["Se", "6c", 0.107, 0.262, 0.4485]], "relaxed_in": "r²SCAN", "starting_structure": "a measured one from the Crystallography Open Database"}, "ground_state": {"method": "r²SCAN", "program": "our DFT code", "energy_above_hull_meV_per_atom": 7, "magnetic_order_without_4f_moments": "none"}, "notes_on_the_results": {"notes": ["Charges from +2 to 0 were calculated, in a supercell of 48 atoms whose images lie 10.2 Å apart. There, at one mean-value k-point, away from Γ, VASP relaxed eight defect structures with PBEsol, and then, with r²SCAN, the best at each charge that the defect held. A relaxation stops, often at its first step in the second functional, once it is predicted to gain under 4 meV more in the first or 8 meV in the second, and that gain is counted. One that runs out of steps may have up to 50 meV left. The size correction (after Kumagai and Oba) uses a static permittivity of 16.3 to 16.6 by axis. Of three sites it is on the one that is lowest at a charge of +2, by 0.58 and 0.59 eV in PBEsol. Its other charges were started only there, and on another site its levels may differ.", "VASP then ran DD-RSH-CAM on three of the defect's structures and on the perfect cell, with the atoms held. Those are the states that were stable in r²SCAN or might become so, and the hybrid hasn't tested any other charge. The valence-band top is the perfect cell's highest level, moved by r²SCAN's step from its k-point to the true top, and the gap of 2.3 eV is DD-RSH-CAM's by our DFT code. The 4f electrons of Dy are held in the core, so any band edge, level or trapping that they would bring is left out. DD-RSH-CAM's share of exact exchange falls from 100% at short range to 12% at long range, which is the inverse of the crystal's electronic permittivity, and is half way between at 0.4 Å. In our tests DD-RSH-CAM gives Cu₂O its measured gap, but makes those of CuCl, CuBr and CuI 0.5 to 0.8 eV too wide.", "As the Fermi level rises through the gap, the defect's charge seems to go from +2 to 0. (+2/0) lies 0.87 eV above the valence-band top and 1.41 eV below the conduction-band bottom. It takes more than one electron at once (negative U), and there the charge +1 lies 0.46 eV higher. No negative state was found to be stable in the gap.", "Counting from the valence-band top, the study from r²SCAN's energies, in HSE06's gap of 2.0 eV, has (+2/0) at 0.54 eV. That puts (+2/0) 1.50 eV below HSE06's conduction-band bottom.", "At a charge of +2, one Ge atom nearby moves 1.1 Å away from the site, and then has 4 Se at 2.33 to 2.51 Å. At a charge of 0, its nearest Ge (at first 2.37 Å away) moves about 0.45 Å inwards.", "At a charge of +1, DD-RSH-CAM leaves a force of 0.8 eV/Å, net of any in the perfect cell, on an atom of a localised state that misses being stable by 0.46 eV, so that state might gain up to some tenths of an eV by relaxing.", "No run was made at a negative charge, since the search stops where PBEsol shows no level of the defect's own for more electrons, so such a state isn't ruled out.", "The study in r²SCAN has these doubts, which the hybrid hasn't tested. A separate search, for the crystal's doping limits, found this defect lower, with a formation energy at the valence-band top of 4.86 eV at a charge of −2, though perhaps on another site. So a stable charge or a level may be missing or wrong here."]}, "run_times": {"this_property": ["Our DFT code, r²SCAN DFPT permittivity and Born charges with their ground state (24 atoms, 45 k-points, 288-point k-mesh for the field's response in a reduced basis): 21 min on 16 vCPUs (AMD EPYC).", "Our DFT code, RPA@r²SCAN dielectric matrix at one q-point with its ground state (24 atoms, 2 k-points, 2,334 empty bands, 100 eV screening cutoff): 2.2 min on 16 vCPUs (AMD EPYC).", "Our DFT code, DD-RSH-CAM single point (24 atoms, 45 k-points): 5.0 min on 32 vCPUs (Intel Xeon).", "Our DFT code, DD-RSH-CAM's screened stand-in single point with band energies (24 atoms, 45 k-points, bands at 2 k-points): 6.5 min on 32 vCPUs (AMD EPYC).", "Our DFT code, r²SCAN single point (24 atoms, 36 k-points): 47 s on 4 vCPUs (AMD EPYC).", "Our DFT code, HSE06 single point with band energies (24 atoms, 45 k-points, bands at 2 k-points): 5.0 min on 32 vCPUs (AMD EPYC).", "Our DFT code, r²SCAN single point with band energies (24 atoms, 45 k-points, bands at 4 k-points): 56 s on 4 vCPUs (AMD EPYC).", "Our DFT code, r²SCAN DFPT Γ-point phonons, permittivity and Born charges with their ground state (24 atoms, 45 k-points, 288-point k-mesh for the field's response in a reduced basis): 59 min on 16 vCPUs (AMD EPYC).", "pydefect, finite-size charge corrections, 10 runs: 2 to 3 s each on 4 vCPUs (AMD EPYC), summing to 23 s.", "Its runs, timed or not, include those on the perfect crystal, and the semilocal search for the defect's structures."]}}